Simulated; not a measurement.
{"formula": "CaCO3", "space_group": "R-3c", "property": "spin–orbit splittings at the band edges", "method": {"name": "r²SCAN with spin–orbit coupling", "program": "dft", "known_error": "In our tests on 11 semiconductors with no atom heavier than tellurium, r²SCAN's split-off energies were typically 5% under the measured ones (in Carrier and Wei, arXiv:cond-mat/0403409), while its gaps are usually too narrow, and its spin splittings have had only one test against measurement (Sakano et al., arXiv:1205.3005)."}, "notes": ["The bands, and so the gap, were made self-consistent with spin–orbit coupling, with no atom moved.", "The crystal has an inversion, which with time reversal keeps every level twofold, so no band's spins are split.", "Coordinates of k are in the reciprocal axes of the conventional cell.", "The remaining notes are on the crystal's structure and ground state.", "The gap in r²SCAN is typically 20 to 30% too narrow, by our tests."], "values": {"r²SCAN_gap_without_the_coupling_eV": 5.8, "r²SCAN_gap_with_the_coupling_eV": 5.8, "valence_top_at": "zone-boundary point k = (0, 0.5, 1)", "conduction_bottom_at": "near k = (0, 0, 1.12)", "valence_spin_splitting_meV": 0, "valence_spin_splitting_coefficient_α_eV_Å": 0, "conduction_spin_splitting_meV": 0, "conduction_spin_splitting_coefficient_α_eV_Å": 0}, "structure": {"cell": {"a": 5.003, "c": 16.966}, "sites": [["Ca", "6b", 0, 0, 0], ["C", "6a", 0, 0, 0.25], ["O", "18e", 0.2571, 0, 0.25]], "relaxed_in": "r²SCAN", "starting_structure": "a calculated one from the Materials Project"}, "ground_state": {"method": "r²SCAN", "program": "dft", "energy_above_hull_meV_per_atom": 0, "magnetic_order": "none"}, "notes_on_the_results": {"notes": ["Without the coupling, neither edge is a threefold level that lies clear of the other bands, so no split-off energy is given.", "The remaining notes are on the crystal's structure and ground state.", "The crystal's relaxation began in space group P2_1/c with 20 atoms in the primitive cell, and ended within 0.03 Å of the higher symmetry of space group R-3c."]}, "run_times": {"this_property": ["r²SCAN+SOC single point with band energies (10 atoms, 108 k-points, with a search for the band edges over many further k-points): 7 s on 16 vCPUs (AMD EPYC)."]}}